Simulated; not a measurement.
{"formula": "C5H6N2O2S", "space_group": "P-1", "property": "electric field gradients and quadrupole couplings", "method": {"name": "r²SCAN+rVV10", "program": "dft", "known_error": "In our tests on 74 crystals, 83 quadrupole couplings of various elements lay typically 10% from the measured ones, and within 25% four times in five, though small ones can be far off."}, "notes": ["The gradients are for atoms at rest. Vzz is the tensor's principal value of largest size. A coupling is the size of eQVzz/h, for the isotope's tabulated quadrupole moment Q (Stone, IAEA, INDC(NDS)-0833, 2021). A site's number counts its element's sites in the structure's order.", "Our tests had no ²H, and no ¹⁴N in a molecule. Where water or a CH₃, NH₃ or NH₄ group turns, a measured coupling is an average, and can be far smaller.", "The remaining notes are on the crystal's structure and ground state.", "In a crystal of molecules, the gap in r²SCAN+rVV10 was typically 35 to 45% narrower than by G₀W₀ in our tests."], "values": {"sites": {"C1": {"Vzz_1e21_V_per_m2": -2.11, "asymmetry": 0.45}, "C2": {"Vzz_1e21_V_per_m2": 3.28, "asymmetry": 0.67}, "C3": {"Vzz_1e21_V_per_m2": 3.74, "asymmetry": 0.13}, "C4": {"Vzz_1e21_V_per_m2": 3.32, "asymmetry": 0.6}, "C5": {"Vzz_1e21_V_per_m2": 3.09, "asymmetry": 0.06}, "H1": {"Vzz_1e21_V_per_m2": 3.29, "asymmetry": 0.16, "isotope": "2H", "quadrupole_coupling_size_MHz": 0.227, "highest_NQR_line_MHz": 0.18}, "H2": {"Vzz_1e21_V_per_m2": 2.71, "asymmetry": 0.18, "isotope": "2H", "quadrupole_coupling_size_MHz": 0.187, "highest_NQR_line_MHz": 0.149}, "H3": {"Vzz_1e21_V_per_m2": 2.83, "asymmetry": 0.04, "isotope": "2H", "quadrupole_coupling_size_MHz": 0.196, "highest_NQR_line_MHz": 0.149}, "H4": {"Vzz_1e21_V_per_m2": 2.72, "asymmetry": 0.06, "isotope": "2H", "quadrupole_coupling_size_MHz": 0.188, "highest_NQR_line_MHz": 0.144}, "H5": {"Vzz_1e21_V_per_m2": 2.81, "asymmetry": 0.07, "isotope": "2H", "quadrupole_coupling_size_MHz": 0.194, "highest_NQR_line_MHz": 0.149}, "H6": {"Vzz_1e21_V_per_m2": 2.89, "asymmetry": 0.06, "isotope": "2H", "quadrupole_coupling_size_MHz": 0.2, "highest_NQR_line_MHz": 0.153}, "O1": {"Vzz_1e21_V_per_m2": 12.0, "asymmetry": 0.18, "isotope": "17O", "quadrupole_coupling_size_MHz": 7.41, "highest_NQR_line_MHz": 2.21}, "O2": {"Vzz_1e21_V_per_m2": 11.7, "asymmetry": 0.21, "isotope": "17O", "quadrupole_coupling_size_MHz": 7.25, "highest_NQR_line_MHz": 2.16}, "N1": {"Vzz_1e21_V_per_m2": -9.24, "asymmetry": 0.3, "Vzz_axis": "at 58° to its shortest bond (to C)", "isotope": "14N", "quadrupole_coupling_size_MHz": 4.57, "highest_NQR_line_MHz": 3.77}, "N2": {"Vzz_1e21_V_per_m2": -8.1, "asymmetry": 0.51, "Vzz_axis": "at 71° to the line to its nearest atom, an H", "isotope": "14N", "quadrupole_coupling_size_MHz": 4.01, "highest_NQR_line_MHz": 3.52}, "S": {"Vzz_1e21_V_per_m2": 2.39, "asymmetry": 0.47, "isotope": "33S", "quadrupole_coupling_size_MHz": 4.0, "highest_NQR_line_MHz": 2.07}}}, "structure": {"cell": {"a": 4.956, "b": 6.881, "c": 9.616, "alpha": 108.04, "beta": 94.7, "gamma": 95.42}, "sites": [["C", "2i", 0.0578, 0.2966, 0.2546], ["C", "2i", 0.0885, 0.3018, 0.4008], ["C", "2i", 0.1465, 0.8407, 0.8445], ["C", "2i", 0.2755, 0.9486, 0.6436], ["C", "2i", 0.3152, 0.9677, 0.7921], ["H", "2i", 0.0591, 0.3443, 0.8484], ["H", "2i", 0.0805, 0.743, 0.3337], ["H", "2i", 0.1701, 0.8464, 0.9588], ["H", "2i", 0.2509, 0.404, 0.4791], ["H", "2i", 0.4043, 0.0473, 0.6005], ["H", "2i", 0.4737, 0.0819, 0.8638], ["O", "2i", 0.2703, 0.3855, 0.0423], ["O", "2i", 0.485, 0.465, 0.7035], ["N", "2i", 0.0785, 0.8168, 0.5482], ["N", "2i", 0.1121, 0.68, 0.2245], ["S", "2i", 0.2644, 0.4759, 0.1984]], "relaxed_in": "r²SCAN+rVV10", "starting_structure": "a measured one from the Crystallography Open Database"}, "ground_state": {"method": "r²SCAN+rVV10", "program": "dft", "energy_above_hull_meV_per_atom": 255, "magnetic_order": "none"}, "notes_on_the_results": {"notes": ["By Löwdin's projections, N1's p orbital along the axis of Vzz holds 1.59 electrons, and the two across it 1.15 each on average; N2's p orbital along the axis of Vzz holds 1.76 electrons, and the two across it 1.30 each on average. These counts move charge from anions to cations, so they compare only between sites with like neighbours, and to about 0.03 electron. In our tests such counts followed large changes of a gradient, but not always those of about 10%."]}, "run_times": {"this_property": ["r²SCAN+rVV10 single point with electric field gradients (32 atoms, 140 k-points): 13 s on 16 vCPUs (AMD EPYC).", "r²SCAN+rVV10 single point (32 atoms, 140 k-points): 21 s on 16 vCPUs (AMD EPYC).", "Together these used 9.1 vCPU-minutes."]}}